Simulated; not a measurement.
{"material": "W on CdS(0001)", "family": "semiconductors under one contact", "design": {"semiconductor": "CdS", "face": "(0001)", "contact": "W"}, "name": "W on CdS(0001)", "semiconductor": "CdS", "semiconductor_face": "(0001)", "contact": "W", "contact_structure": "bcc", "contact_space_group": "Im-3m", "spin": "none, so any magnetic order is left out", "terminating_element": null, "segregated_element": null, "method": "Periodic cells of alternating semiconductor and contact, each with two interfaces and its own orientation of the contact, which takes the strain. The learned potential PET-MAD chose each cell's endings and arrangement. Our DFT code then relaxed all but the semiconductor's middle in r²SCAN (PAW, 480 eV). A barrier joins r²SCAN's Fermi level to the bulk's HSE06 band edges through the electrostatic potential in that middle, with spin–orbit coupling in the valence edge. It is the named face's, and the interface energy is the mean of that face's and the opposite one's. The interface energy is against the bulk semiconductor and the strained contact, whose strain energy is the learned potential's, at the chemical potentials given, which are in the middle of any range that is left free, and against the pure element for any added atoms. That with no reservoir has each cell at the potentials that favour it least, of those that the two crystals allow. A relaxation has settled once its forces are under 0.12 eV/Å and the next step promises under 0.03 eV, or once they are under 0.35 eV/Å and two steps have gained under 0.03 eV.", "check_against_measurements": {"summary": "The calculated electron barriers were compared with 84 published values, for cleanly laid metals and a few silicides on 16 semiconductors, and their difference between two semiconductors under one contact was 0.42 eV off (root mean square), or 0.38 eV without two partly finished cases. Diamond, SiC, GaN and ZnO were then set aside, as their barriers had been 0.6 to 1.2 eV off in separate checks of changing the contact, and on the other eleven it was 0.30 eV off, against 0.58 eV for predicting none, with barriers that were 0.16 eV too low on average, and nearly 0.4 eV on ZnS, ZnTe and CdTe. The difference between two contacts on one III–V crystal was worse than predicting none, and so was that between two nitrides or other such compounds on Si or Ge. On Ge, counting a later comparison, six of the seven contacts that were calculated under 0.35 eV measure 0.49 to 0.60. The ordered alloys, InAs, GaSb, AlSb, AlP, BP, BAs, BeTe, CdSe, the polar faces of CdS, compound contacts on any of these but Si and Ge, hole barriers, interface energies and the effect of changing the face are unchecked.", "properties": {"electron barrier": {"bar": "missed, with an error in a change of 0.42 eV, against a bar of 0.40 and 1.50 for predicting no change, once two partly finished cases are counted", "least_change_taken_as_resolved": "0.45 eV"}}, "failed": {"a barrier's change between two contacts on one III–V crystal": "an error in a change of 0.22 eV, against a bar of 0.40 and 0.17 for predicting no change", "a barrier's change between two nitrides or other such compounds on Si or Ge": "an error in a change of 0.36 eV, against a bar of 0.40 and 0.26 for predicting no change"}}, "notes": ["on this polar face the barrier is rough, as the potential's slope in the semiconductor's middle is followed in a straight line to the face", "every interface is clean and at 0 K; the search lets the outer 3 to 4 Å of each crystal mix, which for a reactive metal can take up most or all of the contact, as that may be only 11 Å thick", "the search is short and can miss the lowest arrangement, and the barriers have no image lowering or band bending", "the k-mesh is shifted to leave out the zone's centre, so states at a band's very edge aren't sampled; a negative barrier means that the Fermi level lies in the band, and its size is rough", "VASP supplied the band edges' small steps from the k-mesh to the true extrema, and the spin–orbit shift", "the search could add or remove outer atoms, so the element that meets the contact needn't be the one that usually ends this face"], "caution": "Some of these results are doubtful; see the notes after them.", "electron_barrier_eV": -0.17, "hole_barrier_eV": 2.34, "hse06_band_gap_eV": 2.16, "interface_energy_J_per_m2": 1.35, "interface_energy_with_no_reservoir_J_per_m2": 2.05, "values_are": "means over the cells", "cells_without_a_result": 0, "barrier_standard_error_eV": 0.2, "barrier_standard_error_is": "from these cells' scatter", "chemical_potentials_against_the_elements_eV": {"Cd": -0.81, "S": -0.81, "W": 0.0}, "cells": [{"contact_face": "(110)", "contact_strains_percent": [5.8, 0.2], "area_angstrom2": 60.2, "formula": "Cd27S34W56", "electron_barrier_eV": -0.36, "hole_barrier_eV": 2.52, "interface_energy_J_per_m2": 1.15, "rough_electron_barrier_at_the_opposite_face_eV": 0.75, "k_mesh": [4, 4, 1], "largest_force_eV_per_angstrom": 0.11, "relaxation_settled": true, "thickest_mixed_layer_angstrom": 0.0, "contact_atoms": 56, "contact_atoms_over_3.6_angstrom_from_the_semiconductors": 40, "structure_from_the_learned_potential": {"lattice_angstrom": [[0.0, 7.223, 0.0], [-8.341, 0.0, 0.0], [-2.432, 0.109, 39.874]], "species": ["W", "W", "W", "W", "W", "W", "W", "W", "W", "W", "W", "W", "W", "W", "W", "W", "S", "S", "S", "S", "Cd", "Cd", "Cd", "S", "S", "S", "S", "Cd", "Cd", "Cd", "Cd", "S", "S", "S", "S", "Cd", "Cd", "Cd", "Cd", "S", "S", "S", "S", "Cd", "Cd", "Cd", "Cd", "S", "S", "S", "S", "Cd", "Cd", "Cd", "Cd", "S", "S", "S", "S", "Cd", "Cd", "Cd", "Cd", "S", "S", "S", "S", "Cd", "Cd", "Cd", "Cd", "S", "S", "S", "S", "S", "S", "W", "W", "W", "W", "W", "W", "W", "W", "W", "W", "W", "W", "W", "W", "W", "W", "W", "W", "W", "W", "W", "W", "W", "W", "W", "W", "W", "W", "W", "W", "W", "W", "W", "W", "W", "W", "W", "W", "W", "W"], "cartesian_positions_angstrom": [[-0.431, 1.415, -15.878], [-7.717, 4.163, -15.868], [-1.461, 5.962, -15.868], [-2.496, 3.259, -15.853], [-5.623, 2.332, -15.858], [-6.668, 6.855, -15.848], [-3.532, 0.54, -15.842], [-4.578, 5.042, -15.834], [-0.893, 3.663, -13.763], [-7.216, 1.998, -13.758], [-6.092, 4.618, -13.695], [-8.255, 6.458, -13.671], [-5.181, 0.106, -13.661], [-4.069, 2.756, -13.662], [-3.014, 5.634, -13.637], [-1.975, 1.095, -13.619], [-5.62, 1.794, -11.975], [-1.214, 5.23, -11.98], [-6.558, 6.149, -11.969], [-4.275, 4.423, -11.967], [-3.439, 0.03, -11.234], [-0.16, 0.786, -11.228], [-2.235, 2.768, -11.161], [-6.307, 3.651, -9.047], [-4.126, 0.018, -8.867], [-8.323, 0.098, -8.848], [-2.147, 3.562, -8.801], [-6.25, 5.945, -8.096], [-2.041, 6.022, -8.05], [-4.363, 2.481, -8.033], [-8.263, 2.542, -8.005], [-6.256, 6.019, -5.5], [-8.341, 2.408, -5.5], [-2.085, 6.019, -5.5], [-4.17, 2.408, -5.5], [-4.17, 7.223, -4.666], [-6.256, 3.612, -4.666], [0.0, 0.0, -4.666], [-2.085, 3.612, -4.666], [-4.17, 7.223, -2.112], [-6.256, 3.612, -2.112], [0.0, 0.0, -2.112], [-2.085, 3.612, -2.112], [-6.256, 6.019, -1.277], [-8.341, 2.408, -1.277], [-2.085, 6.019, -1.277], [-4.17, 2.408, -1.277], [-6.256, 6.019, 1.277], [-8.341, 2.408, 1.277], [-2.085, 6.019, 1.277], [-4.17, 2.408, 1.277], [-4.17, 7.223, 2.112], [-6.256, 3.612, 2.112], [0.0, 0.0, 2.112], [-2.085, 3.612, 2.112], [-4.17, 7.223, 4.666], [-6.256, 3.612, 4.666], [0.0, 0.0, 4.666], [-2.085, 3.612, 4.666], [-6.256, 6.019, 5.5], [-8.341, 2.408, 5.5], [-2.085, 6.019, 5.5], [-4.17, 2.408, 5.5], [-2.119, 6.005, 8.037], [-6.222, 6.054, 8.06], [-8.33, 2.356, 8.089], [-4.203, 2.425, 8.118], [-0.01, 7.156, 8.791], [-2.091, 3.604, 8.804], [-6.289, 3.646, 8.84], [-4.155, 0.012, 8.964], [-3.769, 5.415, 11.277], [-1.402, 3.533, 11.353], [-6.63, 4.316, 11.36], [-0.529, 6.495, 11.341], [-2.892, 1.102, 11.371], [-6.014, 0.784, 11.415], [-0.119, 4.77, 12.937], [-2.376, 6.588, 12.942], [-5.456, 5.797, 12.945], [-3.247, 3.89, 13.034], [-1.324, 1.983, 13.103], [-6.469, 2.782, 13.138], [-7.639, 0.269, 13.132], [-4.404, 1.2, 13.184], [-1.794, 4.267, 15.192], [-4.93, 3.381, 15.214], [-3.903, 6.058, 15.22], [-7.008, 5.159, 15.224], [-8.048, 2.46, 15.26], [-0.787, 6.925, 15.274], [-2.818, 1.544, 15.292], [-5.978, 0.614, 15.324], [-6.488, 2.899, 17.437], [-7.541, 0.179, 17.447], [-0.227, 4.694, 17.435], [-1.279, 1.994, 17.443], [-2.326, 6.491, 17.432], [-3.356, 3.802, 17.431], [-4.411, 1.087, 17.451], [-5.444, 5.589, 17.429], [-8.053, 2.44, 19.636], [-0.76, 6.951, 19.636], [-1.799, 4.246, 19.628], [-2.842, 1.536, 19.633], [-3.888, 6.049, 19.635], [-4.927, 3.344, 19.632], [-5.972, 0.631, 19.636], [-7.014, 5.148, 19.632], [-1.284, 1.988, 21.822], [-2.324, 6.501, 21.823], [-3.365, 3.795, 21.828], [-4.414, 1.09, 21.834], [-5.448, 5.604, 21.831], [-6.493, 2.895, 21.826], [-7.534, 0.183, 21.838], [-0.23, 4.7, 21.829]]}, "structure_relaxed_in_r2scan": {"lattice_angstrom": [[0.0, 7.223, 0.0], [-8.341, 0.0, 0.0], [-2.418, 0.093, 39.879]], "species": ["W", "W", "W", "W", "W", "W", "W", "W", "W", "W", "W", "W", "W", "W", "W", "W", "S", "S", "S", "S", "Cd", "Cd", "Cd", "S", "S", "S", "S", "Cd", "Cd", "Cd", "Cd", "S", "S", "S", "S", "Cd", "Cd", "Cd", "Cd", "S", "S", "S", "S", "Cd", "Cd", "Cd", "Cd", "S", "S", "S", "S", "Cd", "Cd", "Cd", "Cd", "S", "S", "S", "S", "Cd", "Cd", "Cd", "Cd", "S", "S", "S", "S", "Cd", "Cd", "Cd", "Cd", "S", "S", "S", "S", "S", "S", "W", "W", "W", "W", "W", "W", "W", "W", "W", "W", "W", "W", "W", "W", "W", "W", "W", "W", "W", "W", "W", "W", "W", "W", "W", "W", "W", "W", "W", "W", "W", "W", "W", "W", "W", "W", "W", "W", "W", "W"], "cartesian_positions_angstrom": [[-0.426, 1.445, -15.897], [-7.73, 4.183, -15.907], [-1.475, 5.992, -15.896], [-2.515, 3.281, -15.878], [-5.642, 2.354, -15.883], [-6.683, 6.879, -15.88], [-3.544, 0.562, -15.864], [-4.591, 5.058, -15.857], [-0.888, 3.666, -13.803], [-7.208, 2.005, -13.767], [-6.16, 4.597, -13.747], [-8.26, 6.448, -13.712], [-5.165, 0.096, -13.697], [-4.075, 2.737, -13.669], [-3.017, 5.622, -13.672], [-1.974, 1.105, -13.631], [-5.61, 1.745, -12.0], [-1.219, 5.208, -12.028], [-6.565, 6.134, -12.023], [-4.305, 4.417, -12.032], [-3.415, 0.062, -11.249], [-0.231, 0.745, -11.243], [-2.232, 2.766, -11.193], [-6.281, 3.631, -9.035], [-4.115, 0.009, -8.856], [-8.295, 0.088, -8.841], [-2.12, 3.57, -8.817], [-6.224, 5.934, -8.115], [-2.024, 6.03, -8.059], [-4.318, 2.466, -8.046], [-8.254, 2.525, -8.016], [-6.256, 6.019, -5.5], [-8.341, 2.408, -5.5], [-2.085, 6.019, -5.5], [-4.17, 2.408, -5.5], [-4.17, 7.223, -4.666], [-6.256, 3.612, -4.666], [0.0, 0.0, -4.666], [-2.085, 3.612, -4.666], [-4.17, 7.223, -2.112], [-6.256, 3.612, -2.112], [0.0, 0.0, -2.112], [-2.085, 3.612, -2.112], [-6.256, 6.019, -1.277], [-8.341, 2.408, -1.277], [-2.085, 6.019, -1.277], [-4.17, 2.408, -1.277], [-6.256, 6.019, 1.277], [-8.341, 2.408, 1.277], [-2.085, 6.019, 1.277], [-4.17, 2.408, 1.277], [-4.17, 7.223, 2.112], [-6.256, 3.612, 2.112], [0.0, 0.0, 2.112], [-2.085, 3.612, 2.112], [-4.17, 7.223, 4.666], [-6.256, 3.612, 4.666], [0.0, 0.0, 4.666], [-2.085, 3.612, 4.666], [-6.256, 6.019, 5.5], [-8.341, 2.408, 5.5], [-2.085, 6.019, 5.5], [-4.17, 2.408, 5.5], [-2.114, 6.013, 8.033], [-6.205, 6.063, 8.053], [-8.327, 2.368, 8.083], [-4.184, 2.419, 8.093], [0.002, 7.163, 8.817], [-2.086, 3.613, 8.828], [-6.263, 3.644, 8.834], [-4.144, 0.018, 9.034], [-3.791, 5.382, 11.304], [-1.464, 3.534, 11.401], [-6.677, 4.323, 11.35], [-0.533, 6.468, 11.348], [-2.849, 1.054, 11.338], [-6.001, 0.751, 11.423], [-0.134, 4.765, 12.944], [-2.384, 6.572, 12.929], [-5.463, 5.755, 12.959], [-3.325, 3.851, 13.068], [-1.317, 1.958, 13.108], [-6.442, 2.794, 13.122], [-7.642, 0.282, 13.115], [-4.392, 1.205, 13.148], [-1.807, 4.283, 15.177], [-4.947, 3.396, 15.214], [-3.91, 6.074, 15.224], [-7.011, 5.158, 15.228], [-8.054, 2.479, 15.233], [-0.791, 6.933, 15.261], [-2.822, 1.548, 15.275], [-5.978, 0.626, 15.306], [-6.489, 2.896, 17.432], [-7.54, 0.183, 17.44], [-0.225, 4.692, 17.429], [-1.278, 2.002, 17.428], [-2.325, 6.494, 17.423], [-3.355, 3.801, 17.429], [-4.405, 1.092, 17.442], [-5.448, 5.586, 17.426], [-8.044, 2.435, 19.621], [-0.759, 6.952, 19.617], [-1.797, 4.246, 19.608], [-2.833, 1.537, 19.619], [-3.888, 6.049, 19.622], [-4.926, 3.342, 19.615], [-5.968, 0.63, 19.616], [-7.013, 5.153, 19.617], [-1.276, 1.992, 21.799], [-2.321, 6.504, 21.796], [-3.366, 3.793, 21.811], [-4.407, 1.095, 21.815], [-5.438, 5.607, 21.804], [-6.489, 2.896, 21.806], [-7.527, 0.186, 21.823], [-0.229, 4.7, 21.811]]}}, {"contact_face": "(110)", "contact_strains_percent": [2.4, -4.4], "area_angstrom2": 90.4, "formula": "Cd41S50W78", "electron_barrier_eV": -0.38, "hole_barrier_eV": 2.55, "interface_energy_J_per_m2": 1.44, "rough_electron_barrier_at_the_opposite_face_eV": 0.15, "k_mesh": [4, 4, 1], "largest_force_eV_per_angstrom": 0.047, "relaxation_settled": true, "thickest_mixed_layer_angstrom": 0.0, "contact_atoms": 78, "contact_atoms_over_3.6_angstrom_from_the_semiconductors": 52, "structure_from_the_learned_potential": {"lattice_angstrom": [[-8.341, 0.0, 0.0], [2.085, -10.835, 0.0], [-0.764, -0.473, 38.425]], "species": ["W", "W", "W", "W", "W", "W", "W", "W", "W", "W", "W", "W", "W", "W", "W", "W", "W", "W", "W", "W", "W", "W", "W", "W", "W", "W", "S", "S", "S", "S", "S", "S", "S", "Cd", "Cd", "Cd", "Cd", "Cd", "S", "S", "S", "S", "S", "S", "Cd", "Cd", "Cd", "Cd", "Cd", "Cd", "S", "S", "S", "S", "S", "S", "Cd", "Cd", "Cd", "Cd", "Cd", "Cd", "S", "S", "S", "S", "S", "S", "Cd", "Cd", "Cd", "Cd", "Cd", "Cd", "S", "S", "S", "S", "S", "S", "Cd", "Cd", "Cd", "Cd", "Cd", "Cd", "S", "S", "S", "S", "S", "S", "Cd", "Cd", "Cd", "Cd", "Cd", "Cd", "S", "S", "S", "S", "S", "S", "Cd", "Cd", "Cd", "Cd", "Cd", "Cd", "S", "S", "S", "S", "S", "S", "S", "W", "W", "W", "W", "W", "W", "W", "W", "W", "W", "W", "W", "W", "W", "W", "W", "W", "W", "W", "W", "W", "W", "W", "W", "W", "W", "W", "W", "W", "W", "W", "W", "W", "W", "W", "W", "W", "W", "W", "W", "W", "W", "W", "W", "W", "W", "W", "W", "W", "W", "W", "W"], "cartesian_positions_angstrom": [[-4.945, -2.564, -16.333], [0.306, -3.398, -16.325], [-1.884, -1.712, -16.317], [-2.753, -4.231, -16.305], [-7.191, -0.886, -16.265], [-4.142, -0.039, -16.244], [-0.487, -5.913, -16.22], [-4.326, -9.22, -16.21], [-1.285, -8.374, -16.204], [0.985, -10.049, -16.202], [-5.779, -5.061, -16.2], [-6.57, -7.549, -16.169], [-3.534, -6.723, -16.169], [-1.234, -3.82, -14.173], [-6.528, -2.911, -14.17], [-3.368, -2.153, -14.099], [-5.608, -0.524, -14.079], [-0.53, -10.474, -14.047], [-5.772, -9.736, -13.955], [-0.393, -1.341, -13.955], [-4.33, -4.569, -13.926], [-2.089, -6.207, -13.906], [-5.149, -7.115, -13.899], [0.235, -7.908, -13.891], [0.988, -5.362, -13.897], [-2.823, -8.743, -13.875], [-5.03, -2.406, -12.367], [0.257, -3.313, -12.331], [-1.092, -9.054, -12.191], [-2.205, -1.222, -12.218], [-6.435, -8.316, -12.161], [-5.622, -5.51, -12.127], [-3.906, -10.051, -12.114], [-2.444, -4.312, -11.503], [-3.445, -7.138, -11.409], [-0.304, -6.453, -11.396], [0.041, -0.168, -11.266], [-4.147, -0.395, -10.688], [-2.157, -3.677, -9.053], [-6.287, -3.626, -9.06], [0.028, -7.124, -8.982], [-4.118, -7.222, -8.988], [-0.014, -0.014, -8.84], [-4.182, 0.002, -8.341], [-6.239, -8.369, -8.081], [-4.301, -4.773, -8.057], [0.039, -4.711, -8.047], [-2.036, -1.355, -8.014], [-2.027, -8.271, -8.014], [-6.337, -1.412, -7.988], [-6.256, -8.427, -5.5], [0.0, -4.816, -5.5], [-2.085, -8.427, -5.5], [-4.17, -4.816, -5.5], [-6.256, -1.204, -5.5], [-2.085, -1.204, -5.5], [-4.17, -7.223, -4.666], [-6.256, -3.612, -4.666], [0.0, -7.223, -4.666], [-2.085, -3.612, -4.666], [-2.085, -10.835, -4.666], [0.0, 0.0, -4.666], [-4.17, -7.223, -2.112], [-6.256, -3.612, -2.112], [0.0, -7.223, -2.112], [-2.085, -3.612, -2.112], [-2.085, -10.835, -2.112], [0.0, 0.0, -2.112], [-6.256, -8.427, -1.277], [0.0, -4.816, -1.277], [-2.085, -8.427, -1.277], [-4.17, -4.816, -1.277], [-6.256, -1.204, -1.277], [-2.085, -1.204, -1.277], [-6.256, -8.427, 1.277], [0.0, -4.816, 1.277], [-2.085, -8.427, 1.277], [-4.17, -4.816, 1.277], [-6.256, -1.204, 1.277], [-2.085, -1.204, 1.277], [-4.17, -7.223, 2.112], [-6.256, -3.612, 2.112], [0.0, -7.223, 2.112], [-2.085, -3.612, 2.112], [-2.085, -10.835, 2.112], [0.0, 0.0, 2.112], [-4.17, -7.223, 4.666], [-6.256, -3.612, 4.666], [0.0, -7.223, 4.666], [-2.085, -3.612, 4.666], [-2.085, -10.835, 4.666], [0.0, 0.0, 4.666], [-6.256, -8.427, 5.5], [0.0, -4.816, 5.5], [-2.085, -8.427, 5.5], [-4.17, -4.816, 5.5], [-6.256, -1.204, 5.5], [-2.085, -1.204, 5.5], [-2.189, -8.426, 8.042], [-2.035, -1.22, 8.051], [-4.234, -4.822, 8.066], [-0.034, -4.86, 8.078], [-6.283, -8.395, 8.092], [-6.19, -1.205, 8.123], [-2.132, -3.633, 8.754], [-6.207, -10.82, 8.77], [-0.084, -7.278, 8.775], [-2.008, -10.802, 8.824], [-6.316, -3.628, 8.871], [-4.232, -7.207, 9.031], [-3.78, -8.704, 11.292], [-0.545, -7.624, 11.338], [-4.898, -5.685, 11.354], [1.94, -10.698, 11.372], [-2.148, -3.708, 11.367], [-3.467, -0.205, 11.436], [-7.2, -3.253, 11.435], [-1.994, -8.944, 12.927], [-5.018, -9.717, 13.11], [-3.501, -4.695, 13.117], [-6.534, -5.496, 13.133], [-7.903, -1.411, 13.142], [-4.276, -7.208, 13.134], [-2.716, -2.16, 13.149], [-0.497, -3.882, 13.152], [0.32, -10.567, 13.163], [0.998, -8.027, 13.17], [-1.255, -6.326, 13.217], [-5.71, -3.004, 13.296], [-4.92, -0.593, 13.306], [-0.49, -8.453, 15.355], [-1.148, -1.784, 15.374], [-2.761, -6.791, 15.371], [-5.783, -7.626, 15.384], [0.273, -5.947, 15.393], [-3.535, -9.278, 15.403], [-5.025, -5.131, 15.406], [-3.406, -0.096, 15.421], [1.749, -10.119, 15.427], [-7.245, -3.453, 15.437], [-1.968, -4.275, 15.436], [-6.48, -0.937, 15.453], [-4.161, -2.628, 15.451], [1.008, -8.031, 17.663], [0.209, -10.524, 17.662], [-7.974, -1.36, 17.666], [-0.435, -3.868, 17.655], [-1.228, -6.378, 17.659], [-2.037, -8.858, 17.659], [-4.922, -0.524, 17.673], [-2.678, -2.193, 17.661], [-3.479, -4.712, 17.662], [-4.283, -7.203, 17.661], [-5.086, -9.69, 17.674], [-5.727, -3.035, 17.668], [-6.526, -5.545, 17.66], [-0.515, -8.448, 19.946], [-3.396, -0.099, 19.921], [-1.157, -1.771, 19.908], [-1.958, -4.294, 19.901], [-2.762, -6.792, 19.938], [-3.562, -9.275, 19.946], [-6.453, -0.936, 19.914], [-4.204, -2.606, 19.901], [-5.004, -5.132, 19.922], [-5.813, -7.615, 19.955], [1.733, -10.103, 19.943], [-7.25, -3.456, 19.902], [0.29, -5.963, 19.933]]}, "structure_relaxed_in_r2scan": {"lattice_angstrom": [[-8.341, 0.0, 0.0], [2.085, -10.835, 0.0], [-0.757, -0.48, 38.453]], "species": ["W", "W", "W", "W", "W", "W", "W", "W", "W", "W", "W", "W", "W", "W", "W", "W", "W", "W", "W", "W", "W", "W", "W", "W", "W", "W", "S", "S", "S", "S", "S", "S", "S", "Cd", "Cd", "Cd", "Cd", "Cd", "S", "S", "S", "S", "S", "S", "Cd", "Cd", "Cd", "Cd", "Cd", "Cd", "S", "S", "S", "S", "S", "S", "Cd", "Cd", "Cd", "Cd", "Cd", "Cd", "S", "S", "S", "S", "S", "S", "Cd", "Cd", "Cd", "Cd", "Cd", "Cd", "S", "S", "S", "S", "S", "S", "Cd", "Cd", "Cd", "Cd", "Cd", "Cd", "S", "S", "S", "S", "S", "S", "Cd", "Cd", "Cd", "Cd", "Cd", "Cd", "S", "S", "S", "S", "S", "S", "Cd", "Cd", "Cd", "Cd", "Cd", "Cd", "S", "S", "S", "S", "S", "S", "S", "W", "W", "W", "W", "W", "W", "W", "W", "W", "W", "W", "W", "W", "W", "W", "W", "W", "W", "W", "W", "W", "W", "W", "W", "W", "W", "W", "W", "W", "W", "W", "W", "W", "W", "W", "W", "W", "W", "W", "W", "W", "W", "W", "W", "W", "W", "W", "W", "W", "W", "W", "W"], "cartesian_positions_angstrom": [[-4.946, -2.563, -16.339], [0.31, -3.393, -16.337], [-1.885, -1.729, -16.318], [-2.75, -4.228, -16.32], [-7.188, -0.896, -16.284], [-4.152, -0.042, -16.253], [-0.473, -5.903, -16.24], [-4.33, -9.213, -16.232], [-1.281, -8.378, -16.237], [0.978, -10.05, -16.22], [-5.775, -5.059, -16.212], [-6.567, -7.546, -16.202], [-3.525, -6.716, -16.215], [-1.194, -3.837, -14.197], [-6.545, -2.919, -14.163], [-3.393, -2.142, -14.07], [-5.645, -0.526, -14.098], [-0.528, -10.49, -14.077], [-5.784, -9.761, -13.975], [-0.404, -1.324, -13.946], [-4.293, -4.594, -13.972], [-2.074, -6.227, -13.961], [-5.102, -7.126, -13.951], [0.242, -7.908, -13.928], [1.01, -5.386, -13.888], [-2.803, -8.758, -13.919], [-5.079, -2.374, -12.364], [0.238, -3.354, -12.322], [-1.08, -9.038, -12.237], [-2.199, -1.215, -12.205], [-6.43, -8.31, -12.226], [-5.571, -5.526, -12.154], [-3.945, -9.998, -12.128], [-2.489, -4.303, -11.59], [-3.381, -7.099, -11.43], [-0.386, -6.414, -11.413], [0.065, -0.218, -11.279], [-4.193, -0.361, -10.754], [-2.162, -3.667, -9.078], [-6.283, -3.623, -9.039], [0.034, -7.132, -8.97], [-4.123, -7.225, -8.976], [-0.009, -0.022, -8.829], [-4.176, 0.014, -8.379], [-6.235, -8.37, -8.106], [-4.28, -4.784, -8.084], [0.021, -4.716, -8.078], [-2.045, -1.354, -8.038], [-2.028, -8.261, -8.03], [-6.319, -1.389, -8.007], [-6.256, -8.427, -5.5], [0.0, -4.816, -5.5], [-2.085, -8.427, -5.5], [-4.17, -4.816, -5.5], [-6.256, -1.204, -5.5], [-2.085, -1.204, -5.5], [-4.17, -7.223, -4.666], [-6.256, -3.612, -4.666], [0.0, -7.223, -4.666], [-2.085, -3.612, -4.666], [-2.085, -10.835, -4.666], [0.0, 0.0, -4.666], [-4.17, -7.223, -2.112], [-6.256, -3.612, -2.112], [0.0, -7.223, -2.112], [-2.085, -3.612, -2.112], [-2.085, -10.835, -2.112], [0.0, 0.0, -2.112], [-6.256, -8.427, -1.277], [0.0, -4.816, -1.277], [-2.085, -8.427, -1.277], [-4.17, -4.816, -1.277], [-6.256, -1.204, -1.277], [-2.085, -1.204, -1.277], [-6.256, -8.427, 1.277], [0.0, -4.816, 1.277], [-2.085, -8.427, 1.277], [-4.17, -4.816, 1.277], [-6.256, -1.204, 1.277], [-2.085, -1.204, 1.277], [-4.17, -7.223, 2.112], [-6.256, -3.612, 2.112], [0.0, -7.223, 2.112], [-2.085, -3.612, 2.112], [-2.085, -10.835, 2.112], [0.0, 0.0, 2.112], [-4.17, -7.223, 4.666], [-6.256, -3.612, 4.666], [0.0, -7.223, 4.666], [-2.085, -3.612, 4.666], [-2.085, -10.835, 4.666], [0.0, 0.0, 4.666], [-6.256, -8.427, 5.5], [0.0, -4.816, 5.5], [-2.085, -8.427, 5.5], [-4.17, -4.816, 5.5], [-6.256, -1.204, 5.5], [-2.085, -1.204, 5.5], [-2.195, -8.408, 8.028], [-2.042, -1.194, 8.034], [-4.231, -4.806, 8.05], [-0.025, -4.84, 8.056], [-6.271, -8.376, 8.07], [-6.194, -1.195, 8.097], [-2.124, -3.613, 8.766], [-6.206, -10.799, 8.783], [-0.079, -7.259, 8.793], [-2.022, -10.781, 8.866], [-6.307, -3.612, 8.908], [-4.226, -7.189, 9.088], [-3.792, -8.719, 11.317], [-0.523, -7.681, 11.316], [-4.896, -5.7, 11.369], [1.932, -10.708, 11.366], [-2.135, -3.713, 11.356], [-3.5, -0.234, 11.428], [-7.169, -3.261, 11.426], [-1.993, -8.939, 12.932], [-5.076, -9.703, 13.136], [-3.464, -4.709, 13.124], [-6.542, -5.513, 13.116], [-7.887, -1.413, 13.144], [-4.275, -7.209, 13.17], [-2.739, -2.162, 13.135], [-0.492, -3.894, 13.136], [0.3, -10.576, 13.138], [0.981, -8.005, 13.206], [-1.2, -6.352, 13.209], [-5.733, -2.996, 13.313], [-4.904, -0.596, 13.329], [-0.491, -8.457, 15.38], [-1.151, -1.786, 15.354], [-2.751, -6.806, 15.36], [-5.785, -7.624, 15.393], [0.278, -5.953, 15.404], [-3.538, -9.288, 15.413], [-5.017, -5.127, 15.403], [-3.408, -0.104, 15.427], [1.748, -10.128, 15.426], [-7.24, -3.462, 15.437], [-1.965, -4.281, 15.42], [-6.483, -0.94, 15.45], [-4.157, -2.635, 15.445], [1.01, -8.037, 17.677], [0.22, -10.531, 17.664], [-7.964, -1.37, 17.675], [-0.44, -3.87, 17.655], [-1.218, -6.384, 17.665], [-2.039, -8.863, 17.664], [-4.911, -0.531, 17.682], [-2.669, -2.199, 17.671], [-3.471, -4.715, 17.662], [-4.277, -7.208, 17.67], [-5.092, -9.692, 17.683], [-5.725, -3.036, 17.674], [-6.521, -5.548, 17.661], [-0.5, -8.459, 19.948], [-3.392, -0.108, 19.929], [-1.163, -1.775, 19.913], [-1.947, -4.306, 19.906], [-2.756, -6.794, 19.934], [-3.55, -9.285, 19.953], [-6.454, -0.94, 19.919], [-4.194, -2.611, 19.908], [-4.995, -5.133, 19.919], [-5.81, -7.618, 19.957], [1.744, -10.114, 19.945], [-7.24, -3.463, 19.915], [0.291, -5.962, 19.933]]}}, {"contact_face": "(211)", "contact_strains_percent": [5.5, -0.5], "area_angstrom2": 90.4, "formula": "Cd40S50W70", "electron_barrier_eV": 0.22, "hole_barrier_eV": 1.94, "interface_energy_J_per_m2": 1.46, "rough_electron_barrier_at_the_opposite_face_eV": 1.03, "k_mesh": [4, 2, 1], "largest_force_eV_per_angstrom": 0.108, "relaxation_settled": true, "thickest_mixed_layer_angstrom": 0.0, "contact_atoms": 70, "contact_atoms_over_3.6_angstrom_from_the_semiconductors": 43, "structure_from_the_learned_potential": {"lattice_angstrom": [[0.0, 7.223, 0.0], [-12.511, 0.0, 0.0], [6.027, -2.142, 37.482]], "species": ["W", "W", "W", "W", "W", "W", "W", "W", "W", "W", "W", "W", "W", "W", "W", "W", "W", "W", "W", "W", "W", "S", "S", "S", "S", "S", "Cd", "S", "Cd", "Cd", "Cd", "S", "S", "S", "S", "S", "S", "Cd", "Cd", "Cd", "Cd", "Cd", "Cd", "S", "S", "S", "S", "S", "S", "Cd", "Cd", "Cd", "Cd", "Cd", "Cd", "S", "S", "S", "S", "S", "S", "Cd", "Cd", "Cd", "Cd", "Cd", "Cd", "S", "S", "S", "S", "S", "S", "Cd", "Cd", "Cd", "Cd", "Cd", "Cd", "S", "S", "S", "S", "S", "S", "Cd", "Cd", "Cd", "Cd", "Cd", "Cd", "S", "S", "S", "S", "S", "S", "Cd", "Cd", "Cd", "Cd", "Cd", "Cd", "S", "S", "S", "S", "S", "S", "S", "S", "W", "W", "W", "W", "W", "W", "W", "W", "W", "W", "W", "W", "W", "W", "W", "W", "W", "W", "W", "W", "W", "W", "W", "W", "W", "W", "W", "W", "W", "W", "W", "W", "W", "W", "W", "W", "W", "W", "W", "W", "W", "W", "W", "W", "W", "W", "W", "W", "W"], "cartesian_positions_angstrom": [[-7.549, 2.554, -15.955], [-0.395, 1.542, -15.928], [-3.957, 5.666, -15.932], [-9.325, 4.62, -15.932], [-5.75, 0.492, -15.934], [-11.119, 6.697, -15.928], [-2.18, 3.595, -15.907], [-4.542, 2.749, -14.649], [-6.351, 4.774, -14.644], [-11.635, 3.766, -14.595], [-0.99, 5.779, -14.598], [-8.096, 6.87, -14.569], [-9.866, 1.668, -14.559], [-2.807, 0.643, -14.546], [-12.349, 0.854, -13.508], [-10.628, 6.077, -13.501], [-6.938, 1.898, -13.489], [-8.665, 4.058, -13.488], [-5.184, 7.066, -13.469], [-1.575, 3.058, -13.422], [-3.568, 4.971, -13.421], [-11.961, 2.93, -12.299], [-1.453, 5.194, -12.286], [-1.975, 0.991, -12.257], [-8.963, 2.095, -12.221], [-8.644, 6.037, -12.179], [-6.096, 4.284, -11.706], [-5.641, 1.28, -11.596], [-3.367, 3.162, -11.092], [-11.665, 6.979, -10.965], [-3.964, 6.388, -10.92], [-6.309, 3.744, -9.142], [-10.436, 3.673, -9.058], [-8.331, 0.084, -8.996], [-2.174, 3.503, -8.891], [-12.422, 7.208, -8.678], [-4.1, 7.182, -8.628], [-8.457, 2.431, -8.142], [-12.387, 2.492, -8.081], [-6.397, 6.083, -8.051], [-1.979, 5.892, -8.023], [-4.372, 2.483, -8.017], [-10.183, 5.936, -8.02], [-10.426, 6.019, -5.5], [-12.511, 2.408, -5.5], [-6.256, 6.019, -5.5], [-8.341, 2.408, -5.5], [-2.085, 6.019, -5.5], [-4.17, 2.408, -5.5], [-8.341, 0.0, -4.666], [-10.426, 3.612, -4.666], [-4.17, 0.0, -4.666], [-6.256, 3.612, -4.666], [0.0, 0.0, -4.666], [-2.085, 3.612, -4.666], [-8.341, 0.0, -2.112], [-10.426, 3.612, -2.112], [-4.17, 0.0, -2.112], [-6.256, 3.612, -2.112], [0.0, 0.0, -2.112], [-2.085, 3.612, -2.112], [-10.426, 6.019, -1.277], [-12.511, 2.408, -1.277], [-6.256, 6.019, -1.277], [-8.341, 2.408, -1.277], [-2.085, 6.019, -1.277], [-4.17, 2.408, -1.277], [-10.426, 6.019, 1.277], [-12.511, 2.408, 1.277], [-6.256, 6.019, 1.277], [-8.341, 2.408, 1.277], [-2.085, 6.019, 1.277], [-4.17, 2.408, 1.277], [-8.341, 0.0, 2.112], [-10.426, 3.612, 2.112], [-4.17, 0.0, 2.112], [-6.256, 3.612, 2.112], [0.0, 0.0, 2.112], [-2.085, 3.612, 2.112], [-8.341, 0.0, 4.666], [-10.426, 3.612, 4.666], [-4.17, 0.0, 4.666], [-6.256, 3.612, 4.666], [0.0, 0.0, 4.666], [-2.085, 3.612, 4.666], [-10.426, 6.019, 5.5], [-12.511, 2.408, 5.5], [-6.256, 6.019, 5.5], [-8.341, 2.408, 5.5], [-2.085, 6.019, 5.5], [-4.17, 2.408, 5.5], [-10.442, 6.082, 8.007], [-6.222, 5.99, 8.017], [-4.14, 2.431, 8.033], [-2.099, 6.041, 8.111], [-8.319, 2.377, 8.11], [-12.431, 2.411, 8.129], [-2.028, 3.6, 8.762], [-4.202, 0.048, 8.84], [-6.234, 3.603, 8.818], [0.008, 7.213, 8.88], [-8.273, 7.192, 8.989], [-10.332, 3.711, 8.971], [-8.84, 5.226, 10.74], [-5.882, 0.714, 10.911], [-2.688, 3.42, 11.323], [-2.471, 0.039, 11.459], [-11.444, 3.321, 11.496], [-5.896, 4.164, 11.483], [-11.887, 6.463, 11.509], [-9.28, 1.172, 11.531], [-9.772, 6.356, 12.684], [-11.513, 1.292, 12.722], [-7.951, 4.42, 12.758], [-6.271, 2.192, 12.762], [-2.724, 5.319, 12.788], [-4.495, 0.213, 12.783], [-0.865, 3.315, 12.828], [-1.562, 0.505, 13.83], [-12.288, 5.664, 13.843], [-8.654, 1.503, 13.86], [-5.107, 4.585, 13.865], [-10.456, 3.641, 13.866], [-3.385, 2.482, 13.872], [-6.922, 6.608, 13.978], [-11.047, 0.603, 15.192], [-9.27, 5.763, 15.211], [-2.108, 4.737, 15.217], [-5.685, 1.641, 15.229], [-0.306, 2.662, 15.226], [-3.899, 6.782, 15.236], [-7.483, 3.675, 15.246], [-9.855, 2.835, 16.451], [-11.639, 4.904, 16.456], [-0.917, 6.966, 16.435], [-4.492, 3.861, 16.458], [-2.708, 1.804, 16.434], [-6.288, 5.928, 16.457], [-8.08, 0.772, 16.483], [-12.244, 1.972, 17.75], [-1.516, 4.041, 17.753], [-3.309, 6.104, 17.754], [-6.885, 3.01, 17.76], [-5.09, 0.944, 17.768], [-8.671, 5.072, 17.764], [-10.456, 7.136, 17.755], [-2.104, 1.109, 19.008], [-3.899, 3.177, 19.009], [-5.687, 5.24, 19.02], [-9.266, 2.145, 19.012], [-7.474, 0.081, 19.02], [-11.048, 4.205, 19.009], [-0.324, 6.269, 19.002], [-4.496, 0.256, 20.317], [-6.287, 2.323, 20.307], [-8.082, 4.386, 20.319], [-11.632, 1.277, 20.313], [-9.852, 6.441, 20.306], [-0.923, 3.355, 20.307], [-2.71, 5.416, 20.318]]}, "structure_relaxed_in_r2scan": {"lattice_angstrom": [[0.0, 7.223, 0.0], [-12.511, 0.0, 0.0], [5.996, -2.124, 37.495]], "species": ["W", "W", "W", "W", "W", "W", "W", "W", "W", "W", "W", "W", "W", "W", "W", "W", "W", "W", "W", "W", "W", "S", "S", "S", "S", "S", "Cd", "S", "Cd", "Cd", "Cd", "S", "S", "S", "S", "S", "S", "Cd", "Cd", "Cd", "Cd", "Cd", "Cd", "S", "S", "S", "S", "S", "S", "Cd", "Cd", "Cd", "Cd", "Cd", "Cd", "S", "S", "S", "S", "S", "S", "Cd", "Cd", "Cd", "Cd", "Cd", "Cd", "S", "S", "S", "S", "S", "S", "Cd", "Cd", "Cd", "Cd", "Cd", "Cd", "S", "S", "S", "S", "S", "S", "Cd", "Cd", "Cd", "Cd", "Cd", "Cd", "S", "S", "S", "S", "S", "S", "Cd", "Cd", "Cd", "Cd", "Cd", "Cd", "S", "S", "S", "S", "S", "S", "S", "S", "W", "W", "W", "W", "W", "W", "W", "W", "W", "W", "W", "W", "W", "W", "W", "W", "W", "W", "W", "W", "W", "W", "W", "W", "W", "W", "W", "W", "W", "W", "W", "W", "W", "W", "W", "W", "W", "W", "W", "W", "W", "W", "W", "W", "W", "W", "W", "W", "W"], "cartesian_positions_angstrom": [[-7.532, 2.554, -15.964], [-0.393, 1.54, -15.94], [-3.925, 5.664, -15.943], [-9.309, 4.622, -15.944], [-5.726, 0.498, -15.955], [-11.08, 6.701, -15.946], [-2.159, 3.603, -15.923], [-4.54, 2.723, -14.655], [-6.333, 4.757, -14.653], [-11.641, 3.77, -14.619], [-0.973, 5.805, -14.592], [-8.068, 6.86, -14.603], [-9.86, 1.672, -14.61], [-2.796, 0.665, -14.578], [-12.31, 0.887, -13.507], [-10.654, 6.086, -13.507], [-6.94, 1.917, -13.505], [-8.67, 4.076, -13.51], [-5.194, 7.083, -13.483], [-1.612, 3.051, -13.436], [-3.592, 4.982, -13.446], [-11.999, 2.99, -12.316], [-1.499, 5.192, -12.311], [-1.96, 1.001, -12.267], [-9.012, 2.084, -12.305], [-8.618, 6.073, -12.245], [-6.104, 4.246, -11.734], [-5.708, 1.193, -11.58], [-3.411, 3.134, -11.111], [-11.634, 7.049, -10.962], [-3.972, 6.338, -10.932], [-6.299, 3.727, -9.125], [-10.437, 3.678, -9.047], [-8.337, 0.076, -8.992], [-2.163, 3.516, -8.909], [-12.42, 7.21, -8.669], [-4.104, 7.182, -8.639], [-8.448, 2.431, -8.143], [-12.393, 2.5, -8.076], [-6.392, 6.073, -8.055], [-1.988, 5.902, -8.021], [-4.338, 2.484, -8.014], [-10.195, 5.941, -8.015], [-10.426, 6.019, -5.5], [-12.511, 2.408, -5.5], [-6.256, 6.019, -5.5], [-8.341, 2.408, -5.5], [-2.085, 6.019, -5.5], [-4.17, 2.408, -5.5], [-8.341, 0.0, -4.666], [-10.426, 3.612, -4.666], [-4.17, 0.0, -4.666], [-6.256, 3.612, -4.666], [0.0, 0.0, -4.666], [-2.085, 3.612, -4.666], [-8.341, 0.0, -2.112], [-10.426, 3.612, -2.112], [-4.17, 0.0, -2.112], [-6.256, 3.612, -2.112], [0.0, 0.0, -2.112], [-2.085, 3.612, -2.112], [-10.426, 6.019, -1.277], [-12.511, 2.408, -1.277], [-6.256, 6.019, -1.277], [-8.341, 2.408, -1.277], [-2.085, 6.019, -1.277], [-4.17, 2.408, -1.277], [-10.426, 6.019, 1.277], [-12.511, 2.408, 1.277], [-6.256, 6.019, 1.277], [-8.341, 2.408, 1.277], [-2.085, 6.019, 1.277], [-4.17, 2.408, 1.277], [-8.341, 0.0, 2.112], [-10.426, 3.612, 2.112], [-4.17, 0.0, 2.112], [-6.256, 3.612, 2.112], [0.0, 0.0, 2.112], [-2.085, 3.612, 2.112], [-8.341, 0.0, 4.666], [-10.426, 3.612, 4.666], [-4.17, 0.0, 4.666], [-6.256, 3.612, 4.666], [0.0, 0.0, 4.666], [-2.085, 3.612, 4.666], [-10.426, 6.019, 5.5], [-12.511, 2.408, 5.5], [-6.256, 6.019, 5.5], [-8.341, 2.408, 5.5], [-2.085, 6.019, 5.5], [-4.17, 2.408, 5.5], [-10.421, 6.092, 8.01], [-6.208, 6.005, 8.011], [-4.124, 2.466, 8.008], [-2.095, 6.066, 8.1], [-8.31, 2.396, 8.105], [-12.426, 2.427, 8.124], [-2.02, 3.63, 8.783], [-4.189, 0.087, 8.871], [-6.221, 3.617, 8.843], [0.023, 7.22, 8.88], [-8.244, 7.214, 9.017], [-10.329, 3.716, 8.999], [-8.8, 5.227, 10.744], [-5.833, 0.754, 10.872], [-2.719, 3.394, 11.326], [-2.475, 0.026, 11.507], [-11.428, 3.289, 11.537], [-5.894, 4.163, 11.514], [-11.9, 6.393, 11.508], [-9.305, 1.13, 11.529], [-9.775, 6.317, 12.692], [-11.546, 1.222, 12.721], [-7.978, 4.384, 12.763], [-6.251, 2.177, 12.781], [-2.72, 5.277, 12.802], [-4.528, 0.174, 12.808], [-0.875, 3.267, 12.826], [-1.59, 0.482, 13.866], [-12.304, 5.624, 13.866], [-8.649, 1.472, 13.849], [-5.12, 4.572, 13.88], [-10.474, 3.582, 13.874], [-3.391, 2.472, 13.884], [-6.914, 6.597, 13.968], [-11.034, 0.599, 15.19], [-9.274, 5.754, 15.215], [-2.122, 4.728, 15.226], [-5.699, 1.636, 15.234], [-0.312, 2.651, 15.222], [-3.892, 6.777, 15.247], [-7.487, 3.674, 15.25], [-9.839, 2.828, 16.457], [-11.638, 4.91, 16.449], [-0.904, 6.977, 16.451], [-4.495, 3.862, 16.472], [-2.713, 1.813, 16.448], [-6.282, 5.924, 16.456], [-8.071, 0.772, 16.482], [-12.245, 1.988, 17.756], [-1.514, 4.045, 17.757], [-3.316, 6.114, 17.769], [-6.887, 3.02, 17.773], [-5.091, 0.944, 17.777], [-8.674, 5.076, 17.764], [-10.458, 7.143, 17.763], [-2.112, 1.118, 19.001], [-3.908, 3.189, 18.997], [-5.695, 5.247, 19.016], [-9.271, 2.155, 19.015], [-7.48, 0.087, 19.01], [-11.053, 4.214, 18.996], [-0.333, 6.281, 18.995], [-4.517, 0.262, 20.306], [-6.295, 2.336, 20.315], [-8.082, 4.408, 20.314], [-11.645, 1.302, 20.317], [-9.87, 6.449, 20.296], [-0.926, 3.378, 20.3], [-2.714, 5.417, 20.306]]}}], "notes_on_the_results": {"notes": ["in cells 1, 2 and 3 the two interfaces together are rich in the semiconductor's anions, as the search could choose among a face's endings and add atoms; a real contact with fewer to draw on could have another barrier", "at electron barriers under 0.18 eV the Fermi level is inside r²SCAN's own conduction band, whose electrons may hold the barrier up", "the search could add or remove atoms at the chemical potentials given, as if from a reservoir, and the interface energy includes what that gained; had the two crystals been their only source, with pure elements left over, the same cells would give 2.05 J/m², or less if those elements reacted in turn", "the calculated gap is 0.2 to 0.4 eV narrower than the measured one"]}, "run_times": ["structure search with the learned potential PET-MAD, 4 runs (115 to 169 atoms): 368 to 923 s each on 16 vCPUs (AMD EPYC, Intel Xeon).", "r²SCAN relaxation in our DFT code, 3 runs (117 to 169 atoms): 219 to 1,070 s each on 16 vCPUs (AMD EPYC, Intel Xeon).", "r²SCAN single point in our DFT code (117 atoms): 568 s on 16 vCPUs (AMD EPYC).", "r²SCAN single point in our DFT code (169 atoms): 349 s on 60 vCPUs (AMD EPYC).", "r²SCAN single point in our DFT code (160 atoms): 190 s on 16 vCPUs (AMD EPYC)."]}